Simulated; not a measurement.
{"film": "amorphous MgAl₂O₄", "guest": "Hf", "charge": "+4", "method": "Plane-wave PAW DFT in our DFT code, at Γ, in fixed periodic cells with one added atom of the guest. Many starts were proposed by a learned potential, and r²SCAN found every structure here, with a cutoff of 330 eV, coarse grids and a held total spin. Energies are single points at those structures, with a free spin and the program's search for lower electronic states, in r²SCAN, r²SCAN+rVV10 and PBEsol at 570 eV, and in HSE06 and DD-PBE0 at 510 eV. (The cutoffs are smooth, and the program's warnings quote their upper ends, 10% higher.) Another method may prefer another site, spin or path than r²SCAN's. DD-PBE0 is PBE0 with 1/ε∞ of exact exchange, here 0.36. A full shell with a wide gap was tested for a magnetic state only in r²SCAN. There is no spin–orbit coupling, and no thermal or zero-point term. A cell's highest filled and lowest empty Kohn–Sham levels are given where they lie at the guest, shifted for its images, which can put them outside the gap.", "cells": "The film is modelled by 6 periodic cells, with no surface, which were chosen from 8 for a low energy and a wide gap. First the learned potential PET-MAD-S 1.6 quenched them from the melt at a median rate of about 60 K/ps, with springs to keep hot anions from pairing. r²SCAN, in an earlier build of our DFT code, then aged each by keeping whichever of over 100 local disturbances lowered it, and r²SCAN+rVV10 relaxed it to zero stress. This record uses 2 of them.", "check_against_measurements": "This film and charge haven't been checked. In the method's main check, which it missed, singly charged ions' barriers in SiO₂ and As₂Se₃ were about a quarter too low. Six looser comparisons were from 56% too low to 31% too high, and four disputed or doubtful measurements were missed by factors of 2 to 9.", "known_errors": "Cells' barriers scatter by a median 21% of their mean. A missed chain leaves a barrier too high, and a missed site too low. Searched twice as hard from another seed, 11 barriers under 2.8 eV moved by a mean of 7% (37% at worst). Higher ones are usually too high: 11 moved by a mean of 12% (39% at worst), mostly downwards. The RPA, at r²SCAN's structures, differed from 113 full shells' barriers by a mean of 4%, and VASP's r²SCAN from 14 barriers by 1%. In cells four times as large, 9 barriers at charge +1 moved by a mean of 1.4%, and 3 other saddles weren't found again. Real films have rarer and deeper traps, and other defects, than a few small cells do.", "film_alone": {"atoms_in_a_cell": {"Al": 30, "Mg": 15, "O": 60}, "density_g_per_cm3": 3.11, "r²SCAN_permittivity_at_Γ_as_a_median_of_three_cells": {"static": 8.49, "optical": 2.79}, "gap_at_Γ_eV": {"r²SCAN": 4.29, "r²SCAN+rVV10": 4.22, "PBEsol": 3.54, "HSE06": 5.33, "DD-PBE0": 7.17}}, "definitions": "A cell's barrier is the highest top on the lowest chain of hops found that takes the guest from its lowest site to a site at least 10 Å away, and counts from the lowest site. The search, in r²SCAN, pulled the guest from the low sites in many directions, ran elastic bands between some of them, converged the saddles that mattered, and relaxed to both sides of each. The other methods were run only at the first site and r²SCAN's one or two highest tops, so they can miss their own highest. It's that atom's own barrier, with no field and no other defect. The charge is the whole cell's, and the barrier has no correction for its images. The film's strain energy is that of its atoms as they stand, with the guest taken away, over the untouched film. Its lasting change compares the last site with the first, each emptied and relaxed. Two of the film's atoms count as bonded up to 0.33 Å over their covalent radii's sum, unless both are Si, Ge, B or P and they share two or more N, O or C neighbours. A bond is listed as broken or made only if their distance also changes by over 0.5 Å, and a metal's contacts with metals, Si or Ge aren't listed.", "this_charge's_mean_energy_over_the_stablest_at_mid-gap_eV": {"r²SCAN": 0.0, "HSE06": 0.0}, "mean_barrier_eV": {"r²SCAN": 5.66, "r²SCAN+rVV10": 5.64, "PBEsol": 5.23, "HSE06": 5.64, "DD-PBE0": 5.77}, "methods_spread_percent_of_r²SCAN's": 10, "methods_agree_on_the_cells'_order": false, "rates": {"about": "log₁₀ of the rate a second of such a move, from each method's mean barrier, with an assumed prefactor of 10¹³ a second, no field, and the film and the charge unchanged. An error of 0.2 eV is 1.5 powers of ten at 400 °C.", "100 °C": {"r²SCAN": -63.4, "r²SCAN+rVV10": -63.2, "PBEsol": -57.6, "HSE06": -63.2, "DD-PBE0": -64.9, "r²SCAN's_slowest_and_fastest_cells": [-63.7, -63.0]}, "400 °C": {"r²SCAN": -29.4, "r²SCAN+rVV10": -29.2, "PBEsol": -26.2, "HSE06": -29.2, "DD-PBE0": -30.2, "r²SCAN's_slowest_and_fastest_cells": [-29.5, -29.1]}}, "by_cell": {"cell 1": {"search": "5 paths that a learned potential proposed, 167 pulls and 3 bands met 134 sites and 21 converged saddles, in 9,066 force calls, of which the last 4,726 gained little or nothing.", "barrier_eV": {"r²SCAN": 5.63, "r²SCAN+rVV10": 5.58, "PBEsol": 5.14, "HSE06": 5.69, "DD-PBE0": 5.91}, "r²SCAN": {"lowest_site": {"film's_bonds_changed": {"broken": {"Mg–O": 6}, "made": {"Al–O": 1, "Mg–O": 8}}, "neighbours_Å": "O 2.02, O 2.08, O 2.11, O 2.14, O 2.22, O 2.25, O 2.34", "guest's_Bader_charge_e": 2.71, "cell's_moment_μB": 0, "film's_strain_energy_eV": 10.62, "atoms_within_3.6_Å_of_the_guest_xyz": "O 0.56 -0.30 -1.92; O 0.79 0.08 1.92; O -1.15 1.76 0.12; O -1.10 -1.38 1.21; O 1.49 -1.64 0.05; O -1.84 -0.59 -1.15; O 1.79 1.49 -0.19; Al 0.40 -1.71 2.37; Al -2.51 1.17 -1.07; Al 0.06 1.54 2.57; Al -0.91 -0.11 -2.94; Mg 2.17 0.83 -2.03; Mg 1.08 -2.26 -1.80; Al -3.05 -1.21 0.24; O -1.47 1.54 -2.52; O -3.36 0.57 0.46; O -1.70 1.13 2.85; O 0.64 3.00 1.74; Al 1.45 3.25 0.17; Al 3.21 1.22 0.98"}, "highest_top": {"distance_from_the_lowest_site_Å": 6.7, "film's_bonds_changed_since_then": {"broken": {"Al–O": 3, "Mg–O": 10}, "made": {"Al–O": 3, "Mg–O": 9}}, "neighbours_Å": "O 1.97, O 2.03, O 2.17, O 2.20, O 2.29, O 2.40, O 2.44, O 2.85", "guest's_Bader_charge_e": 2.64, "cell's_moment_μB": 0, "film's_strain_energy_eV": 12.81, "atoms_within_3.6_Å_of_the_guest_xyz": "O -0.53 -0.25 1.88; O -0.26 0.02 -2.01; O 1.89 0.44 0.96; O 0.13 2.15 0.43; O -1.71 -1.47 -0.43; O 0.72 -2.20 -0.61; O -2.13 1.10 0.46; Al -1.04 1.72 1.81; Al -0.90 -1.75 -1.98; O 2.49 -0.11 -1.40; Mg -2.50 -0.76 1.16; Mg 2.37 -1.60 0.34; Al 1.35 0.56 -2.71; Al 1.30 -0.10 2.79; Al 1.72 2.28 1.37; Mg -1.83 1.23 -2.38; O 1.55 -1.85 2.24; O 0.73 1.70 2.89; Mg 0.27 3.29 -1.27"}, "hops": [{"top_eV": 4.85, "neighbours_at_the_top_Å": "O 1.91, O 2.00, O 2.02, O 2.10, O 2.57, O 2.58, O 2.65", "next_site_eV": 2.68, "neighbours_there_Å": "O 1.96, O 2.05, O 2.06, O 2.18, O 2.19, O 2.42", "guest_moves_Å": 3.0, "film's_largest_move_Å": 3.3}, {"top_eV": 4.11, "neighbours_at_the_top_Å": "O 1.91, O 1.97, O 2.06, O 2.06, O 2.64, O 2.79, O 3.00", "next_site_eV": 2.52, "neighbours_there_Å": "O 1.96, O 2.13, O 2.14, O 2.18, O 2.22, O 2.23, O 2.75", "guest_moves_Å": 2.6, "film's_largest_move_Å": 1.9, "lesser_sites_passed": 6}, {"top_eV": 5.63, "neighbours_at_the_top_Å": "O 1.97, O 2.03, O 2.17, O 2.20, O 2.29, O 2.40, O 2.44, O 2.85", "next_site_eV": 2.0, "neighbours_there_Å": "O 1.96, O 2.05, O 2.11, O 2.16, O 2.19, O 2.19", "guest_moves_Å": 3.4, "film's_largest_move_Å": 2.2, "lesser_sites_passed": 1}, {"top_eV": 2.74, "neighbours_at_the_top_Å": "O 1.94, O 2.04, O 2.13, O 2.14, O 2.20, O 2.23", "next_site_eV": 1.23, "neighbours_there_Å": "O 1.98, O 2.06, O 2.07, O 2.10, O 2.16, O 2.34", "guest_moves_Å": 0.4, "film's_largest_move_Å": 2.8, "lesser_sites_passed": 2}, {"top_eV": 4.03, "neighbours_at_the_top_Å": "O 1.92, O 1.96, O 1.99, O 2.17, O 2.44, O 2.48, O 3.01", "next_site_eV": 2.85, "neighbours_there_Å": "O 1.97, O 1.99, O 2.03, O 2.06, O 2.06, O 2.46", "guest_moves_Å": 2.3, "film's_largest_move_Å": 1.4, "lesser_sites_passed": 1}, {"top_eV": 4.46, "neighbours_at_the_top_Å": "O 1.88, O 1.98, O 1.99, O 2.08, O 2.74", "next_site_eV": 3.14, "neighbours_there_Å": "O 1.91, O 1.99, O 1.99, O 2.09, O 2.33", "guest_moves_Å": 1.9, "film's_largest_move_Å": 1.5, "lesser_sites_passed": 1}], "film's_bonds_changed_at_the_end": {"broken": {"Al–O": 6, "Mg–O": 11}, "made": {"Al–O": 5, "Mg–O": 9}}, "lasting_change_in_the_film_eV": -1.51}}, "cell 2": {"search": "12 paths that a learned potential proposed, 812 pulls and 24 bands met 611 sites and 96 converged saddles, in 53,552 force calls, of which the last 178 gained little or nothing. It had gone on from a lower site that was found after it first ended.", "barrier_eV": {"r²SCAN": 5.68, "r²SCAN+rVV10": 5.7, "PBEsol": 5.33, "HSE06": 5.58, "DD-PBE0": 5.62}, "r²SCAN": {"lowest_site": {"film's_bonds_changed": {"broken": {"Al–O": 13, "Mg–O": 20}, "made": {"Al–O": 16, "Mg–O": 21}}, "neighbours_Å": "O 2.04, O 2.10, O 2.13, O 2.14, O 2.19, O 2.70, O 2.73, O 2.85", "guest's_Bader_charge_e": 2.78, "cell's_moment_μB": 0, "film's_strain_energy_eV": 9.93, "atoms_within_3.6_Å_of_the_guest_xyz": "O -0.01 2.01 -0.36; O 0.48 -1.62 -1.25; O -1.64 -1.20 0.61; O 0.63 0.43 2.00; O 2.06 0.20 -0.71; O -2.27 1.34 0.58; O -1.50 0.73 -2.16; O 0.55 -2.43 1.39; Al -1.75 2.18 -1.12; Al 2.34 -1.69 -1.09; Al -3.14 -0.23 0.40; Al -1.25 -2.43 1.87; Al 0.69 3.28 0.69; Al 2.15 1.36 2.32; Al 2.45 1.53 -1.90; Al -0.49 -2.37 -2.53; Al 0.41 -0.64 3.45"}, "highest_top": {"distance_from_the_lowest_site_Å": 1.5, "film's_bonds_changed_since_then": {"broken": {"Al–O": 1, "Mg–O": 5}, "made": {"Al–O": 1, "Mg–O": 6}}, "neighbours_Å": "O 1.95, O 2.08, O 2.10, O 2.21, O 2.25, O 2.52, O 2.64, Mg 2.65", "guest's_Bader_charge_e": 2.65, "cell's_moment_μB": 0, "film's_strain_energy_eV": 11.09, "atoms_within_3.6_Å_of_the_guest_xyz": "O -0.82 -1.23 1.27; O -0.12 1.23 -1.68; O 1.72 -0.87 -0.85; O -1.04 1.35 1.41; O -2.18 0.01 -0.54; O 1.17 2.23 0.16; Al -2.22 -0.03 1.26; O -0.63 -1.29 -2.21; Mg 1.99 1.09 -1.36; Al -0.31 2.77 -0.75; Al -1.58 0.35 -2.49; Al 0.95 -2.07 -2.03; Al 0.05 -2.16 2.57; O 1.78 -2.10 1.96"}, "hops": [{"top_eV": 5.68, "neighbours_at_the_top_Å": "O 1.95, O 2.08, O 2.10, O 2.21, O 2.25, O 2.52, O 2.64, Mg 2.65", "next_site_eV": 3.08, "neighbours_there_Å": "O 2.08, O 2.08, O 2.12, O 2.12, O 2.17, O 2.18, O 2.59", "guest_moves_Å": 3.9, "film's_largest_move_Å": 3.3, "lesser_sites_passed": 7}, {"top_eV": 5.4, "neighbours_at_the_top_Å": "O 1.93, O 1.95, O 2.03, O 2.10, O 2.32, O 2.81", "next_site_eV": 3.21, "neighbours_there_Å": "O 1.91, O 2.02, O 2.04, O 2.09, O 2.37, O 2.53", "guest_moves_Å": 2.9, "film's_largest_move_Å": 2.2, "lesser_sites_passed": 4}, {"top_eV": 4.98, "top_is": "the highest point of a pull or a band, as no saddle converged", "neighbours_at_the_top_Å": "O 1.90, O 1.91, O 2.02, O 2.03", "next_site_eV": 0.56, "neighbours_there_Å": "O 1.89, O 1.98, O 1.99, O 2.18, O 2.43", "guest_moves_Å": 2.1, "film's_largest_move_Å": 1.3, "lesser_sites_passed": 5}, {"top_eV": 4.26, "neighbours_at_the_top_Å": "O 1.90, O 1.99, O 2.08, O 2.31, O 2.31, O 2.73, O 2.82", "next_site_eV": 0.31, "neighbours_there_Å": "O 1.98, O 2.04, O 2.11, O 2.18, O 2.22, O 2.22", "guest_moves_Å": 3.8, "film's_largest_move_Å": 2.2, "lesser_sites_passed": 5}, {"top_eV": 2.64, "neighbours_at_the_top_Å": "O 1.97, O 2.06, O 2.07, O 2.19, O 2.44, O 2.48, O 2.76", "next_site_eV": 1.31, "neighbours_there_Å": "O 2.00, O 2.01, O 2.09, O 2.12, O 2.21, O 2.25", "guest_moves_Å": 2.2, "film's_largest_move_Å": 1.9, "lesser_sites_passed": 2}, {"top_eV": 3.87, "top_is": "the highest point of a pull or a band, as no saddle converged", "neighbours_at_the_top_Å": "O 1.99, O 2.00, O 2.07, O 2.08, O 2.25, O 2.46", "next_site_eV": 1.62, "neighbours_there_Å": "O 2.04, O 2.10, O 2.12, O 2.20, O 2.27, O 2.45, O 2.46", "guest_moves_Å": 1.2, "film's_largest_move_Å": 1.4}], "film's_bonds_changed_at_the_end": {"broken": {"Al–O": 16, "Mg–O": 24}, "made": {"Al–O": 15, "Mg–O": 23}}, "lasting_change_in_the_film_eV": -0.81}}}, "doubts": ["Some of these results are doubtful; see the notes after them."], "notes_on_the_results": {"doubts": ["The search in cell 2 was still finding lower chains or sites near its end."]}, "run_times": ["further relaxations at one charge, in r²SCAN at the searches' cutoff, in our DFT code, 2 runs (106 atoms): 62 to 66 s each on one H100.", "a stretch of the search for hops, in r²SCAN at the searches' cutoff, in our DFT code, 7 runs (106 atoms): 309 to 2,473 s each on one H100.", "searches for saddles and their ends with a learned potential, and not DFT, 6 runs (106 atoms): 540 to 639 s each on one shared H100.", "saddles from proposed paths, in r²SCAN at the searches' cutoff, in our DFT code, 3 runs (106 atoms): 54 to 184 s each on one H100.", "single points in r²SCAN, with the search for lower states, in our DFT code, 9 runs (105 to 106 atoms): 83 to 435 s each on 8 vCPUs (AMD EPYC 9755).", "single points in r²SCAN, then r²SCAN+rVV10, then PBEsol, with the search for lower states, in our DFT code, 4 runs (106 atoms): 92 to 116 s each on 8 vCPUs (AMD EPYC 9755).", "single points in HSE06, then DD-PBE0, with the search for lower states, in our DFT code, 4 runs (106 atoms): 14 to 19 s each on one H100.", "relaxations of the film with the guest taken out, in r²SCAN at the searches' cutoff, in our DFT code, 3 runs (105 atoms): 217 to 431 s each on 4 vCPUs (AMD EPYC 9755).", "bands that could complete a lower chain, in r²SCAN at the searches' cutoff, in our DFT code (106 atoms): 32 s on one H100."]}